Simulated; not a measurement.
{"material": "amorphous SiO₂/largely crystalline HfO₂ with an oxide layer of 75% V and 25% Nb", "family": "dipole layers between amorphous silica and largely crystalline hafnia", "design": {"dopant": "V", "codopant": "Nb", "share": 25}, "added_cations_1e14_per_cm2": {"Nb": 1.81, "V": 5.44}, "method": "Learned potentials made this structure. NEP89 quenched the two films, and PET-MAD relaxed them, and then, with every mass set to 25 u, melted the middle of the stack at 5000 K, held it at 3200 K for 4.5 ps, cooled it to 1400 K in 9 ps and then to 100 K, and relaxed it. r²SCAN at 500 eV (PAW, Γ point, dipole correction) then relaxed it for up to 12 steps, towards 0.12 eV/Å. Atoms tagged 0 stayed where the potentials put them, and those tagged 2 moved as one body. The undoped stacks' and crystalline oxides' values were calculated beforehand in the DFT code, with the same PAW files. A threshold shift is the vacuum step of a blank, which is the same stack with a layer of HfO₂, less this stack's.", "check_against_measurements": "This method missed its check: for six elements, differences between mean shifts were 0.32 V off, where 0.25 was allowed and predicting no change gives 0.44. That supports a large change's direction, and not its size. The other quantities are unchecked. No measured shift was compared for Nb. No measured shift was compared for V.", "limits": "There is no silicon channel, gate metal or fixed charge, and the layer was put at the interface by hand. The potentials have no explicit long-range electrostatics. PET-MAD's energies favour large dipoles more than r²SCAN's do, so it probably exaggerates differences between layers. The slab's free faces can set its gap. The melt's height is fixed by an assumed volume for each oxide, which the added thickness mostly repeats.", "note": "This is one small glass. Its step scatters from glass to glass by 0.6 to 1.2 V, depending on the layer, so only the mean of many is a prediction. A state's shares are as the DFT code divides it among the atoms, and another division would give other shares.", "zero_of_the_shifts": "The blank only adds HfO₂ to HfO₂, which should shift nothing, yet its vacuum step lies 0.26 ± 0.05 V from that of the stack with no layer, for an unknown cause. So the zero of these shifts is unsure by about that much, and those from the blank were mostly more negative than the measured ones.", "threshold_shift_of_all_cells_V": {"mean": -0.271, "standard_error": 0.072, "cells": 125, "mean_from_the_stack_with_no_layer": -0.012}, "r2SCAN": {"vacuum_step_hafnia_less_silica_eV": -1.849, "slab_gap_eV": 1.856, "highest_filled_state_shares": {"O": 0.94, "Si": 0.0, "Hf": 0.05, "V": 0.02, "Nb": 0.0}, "lowest_empty_state_shares": {"O": 0.26, "Si": 0.0, "Hf": 0.03, "V": 0.7, "Nb": 0.01}, "threshold_shift_V": 0.427, "largest_force_left_eV_per_angstrom": 0.571, "dopants": {"Nb": {"effective_coordination_number": 4.25, "oxygen_bond_angstrom": 1.896, "share_of_its_oxygens_on_Si": 0.3, "share_of_its_oxygens_on_Hf": 0.5}, "V": {"effective_coordination_number": 3.99, "oxygen_bond_angstrom": 1.739, "share_of_its_oxygens_on_Si": 0.12, "share_of_its_oxygens_on_Hf": 0.68}}, "Si_O_Si_bridges": 44, "oxygens_on_one_Si": 8, "O_O_bonds": 0}, "structure_from_the_learned_potentials": {"cell_angstrom": [10.5, 10.5, 30.0], "elements": "O O Si O O O O O O Si Si O Si Si Si O O O Si O O O Si O O O Si Si O O Si O O O Si O Si O O Si O O O O O Si O Si O Si Si O O Si Si Si O O O O O Si O O O O Si Si O O O O Hf Hf O Hf O O Hf O Hf O O Hf Hf O Hf O Hf O O O O O O Hf O O O O O Hf O Hf O O Hf Hf O O Hf O O O O O O O O O Hf O O O O Hf O O Hf Hf Hf O O Hf O Hf Hf O O O O O Hf O O V V O Nb O O O V O O O O V O O O O O Nb V O O O O O O V", "tags": "1000010001111101010001000001111010010001110111011001110010010001001010101112121211112221212222111111221111212121222121221211221211112222222211221111111111111111111111111111", "positions_angstrom": [[5.511, 4.341, 10.279], [2.27, 1.735, 8.461], [4.449, 5.534, 6.263], [8.019, 7.15, 5.271], [8.524, 3.012, 6.495], [9.908, 7.197, 10.545], [5.318, 6.712, 5.523], [0.569, 9.319, 8.711], [6.514, 10.289, 7.761], [2.841, 0.74, 9.626], [10.043, 9.553, 13.943], [7.366, 7.866, 11.573], [8.915, 7.401, 11.858], [1.737, 0.107, 12.131], [6.81, 8.898, 8.579], [0.043, 8.33, 20.729], [5.598, 1.404, 5.898], [8.318, 9.083, 9.201], [6.651, 0.181, 6.163], [6.735, 7.722, 7.469], [9.37, 0.597, 7.914], [4.566, 7.719, 11.797], [8.494, 4.187, 7.608], [1.124, 5.967, 8.386], [9.398, 8.479, 6.962], [2.342, 7.92, 7.24], [1.857, 1.486, 6.873], [9.701, 3.73, 10.284], [4.126, 1.14, 10.533], [6.583, 6.836, 14.24], [7.494, 5.563, 13.682], [7.057, 4.287, 8.308], [1.827, 1.938, 14.844], [2.818, 5.676, 6.169], [5.484, 4.293, 8.653], [8.725, 6.039, 12.725], [4.62, 2.615, 6.396], [8.17, 0.663, 5.726], [8.886, 5.684, 7.192], [5.897, 8.525, 11.299], [2.504, 9.21, 12.354], [5.915, 10.069, 11.784], [1.88, 10.378, 6.641], [2.056, 7.009, 10.802], [10.305, 2.603, 11.312], [0.76, 6.336, 10.023], [4.791, 5.529, 7.859], [2.948, 7.644, 12.062], [5.74, 8.558, 9.692], [1.972, 9.331, 7.875], [1.638, 6.504, 6.92], [6.314, 2.203, 11.552], [0.367, 0.15, 13.005], [6.65, 3.779, 11.345], [9.27, 1.555, 6.591], [6.573, 7.714, 5.849], [3.646, 3.672, 14.003], [0.367, 1.914, 6.314], [4.869, 4.063, 5.664], [2.559, 9.067, 17.33], [4.868, 2.918, 7.997], [9.285, 6.987, 6.309], [3.149, 9.836, 8.867], [6.564, 4.581, 12.754], [9.59, 3.572, 8.636], [6.321, 9.27, 5.376], [5.214, 1.029, 11.777], [9.541, 9.507, 8.218], [1.563, 0.392, 10.568], [3.066, 2.214, 6.076], [0.32, 4.876, 10.538], [0.346, 6.641, 5.918], [4.608, 4.377, 20.558], [8.217, 9.598, 20.603], [4.276, 1.872, 15.924], [3.046, 0.718, 23.192], [6.48, 5.658, 21.08], [8.296, 9.81, 22.713], [4.765, 9.477, 20.566], [6.544, 7.405, 24.726], [8.934, 1.579, 15.568], [0.5, 9.056, 15.182], [2.898, 8.54, 20.057], [8.152, 4.73, 17.007], [10.045, 5.966, 23.203], [3.042, 4.592, 24.677], [8.299, 3.301, 24.3], [8.503, 0.155, 18.98], [4.797, 8.553, 24.297], [6.478, 3.005, 20.693], [1.297, 7.082, 22.911], [4.794, 1.836, 22.906], [4.796, 7.084, 22.908], [3.044, 9.842, 24.66], [6.547, 8.372, 20.796], [6.478, 6.812, 19.337], [1.312, 4.359, 13.259], [2.399, 6.257, 16.783], [10.483, 8.304, 18.043], [1.102, 4.42, 15.846], [10.044, 7.404, 24.726], [3.046, 5.965, 23.203], [4.554, 5.437, 15.475], [1.49, 4.625, 20.532], [2.7, 6.784, 13.411], [9.711, 3.046, 20.144], [6.545, 5.968, 23.2], [9.888, 1.501, 18.827], [10.05, 2.151, 24.72], [1.05, 0.298, 18.837], [8.296, 8.556, 24.298], [3.109, 0.363, 21.173], [8.301, 4.56, 22.72], [1.3, 1.836, 22.901], [1.291, 9.807, 22.713], [6.539, 0.41, 20.946], [6.548, 9.848, 24.669], [6.598, 1.432, 17.894], [4.801, 9.808, 22.714], [10.05, 4.594, 24.677], [1.474, 9.952, 20.608], [3.046, 2.148, 24.726], [7.697, 5.026, 18.981], [2.909, 3.32, 20.676], [4.791, 4.558, 22.721], [4.795, 3.301, 24.301], [9.983, 5.722, 20.861], [6.546, 4.594, 24.671], [3.347, 7.443, 18.339], [2.645, 5.347, 14.748], [8.132, 4.127, 20.676], [3.04, 5.766, 21.132], [8.294, 7.084, 22.909], [10.048, 0.716, 23.193], [6.546, 2.154, 24.722], [1.296, 8.551, 24.298], [6.546, 0.719, 23.194], [3.048, 7.402, 24.729], [10.045, 9.846, 24.668], [8.297, 1.835, 22.906], [6.935, 1.79, 15.272], [10.052, 0.384, 21.042], [1.298, 3.3, 24.299], [1.296, 4.556, 22.718], [6.793, 6.468, 17.137], [3.426, 2.057, 14.33], [5.781, 1.684, 19.423], [5.108, 8.288, 18.832], [0.823, 9.539, 17.046], [4.681, 7.884, 16.274], [8.167, 3.972, 10.783], [8.49, 7.626, 19.458], [5.659, 6.69, 15.775], [10.288, 0.733, 16.808], [4.602, 1.16, 13.276], [1.353, 6.398, 19.168], [9.649, 8.422, 12.876], [10.182, 7.14, 19.64], [8.079, 4.873, 15.021], [4.634, 5.805, 19.067], [8.822, 10.347, 14.594], [1.306, 3.934, 18.51], [8.933, 2.84, 17.294], [0.674, 2.722, 13.04], [5.882, 2.248, 16.488], [9.899, 5.713, 17.489], [6.22, 3.829, 16.777], [4.672, 0.429, 19.218], [9.699, 2.644, 14.159], [2.312, 1.602, 12.562], [4.787, 2.944, 18.978], [1.04, 5.156, 17.357]]}, "structure_after_r2SCAN": {"cell_angstrom": [10.5, 10.5, 30.0], "elements": "O O Si O O O O O O Si Si O Si Si Si O O O Si O O O Si O O O Si Si O O Si O O O Si O Si O O Si O O O O O Si O Si O Si Si O O Si Si Si O O O O O Si O O O O Si Si O O O O Hf Hf O Hf O O Hf O Hf O O Hf Hf O Hf O Hf O O O O O O Hf O O O O O Hf O Hf O O Hf Hf O O Hf O O O O O O O O O Hf O O O O Hf O O Hf Hf Hf O O Hf O Hf Hf O O O O O Hf O O V V O Nb O O O V O O O O V O O O O O Nb V O O O O O O V", "tags": "1000010001111101010001000001111010010001110111011001110010010001001010101112121211112221212222111111221111212121222121221211221211112222222211221111111111111111111111111111", "positions_angstrom": [[5.482, 4.263, 10.267], [2.27, 1.735, 8.461], [4.449, 5.534, 6.263], [8.019, 7.15, 5.271], [8.524, 3.012, 6.495], [9.752, 7.084, 10.336], [5.318, 6.712, 5.523], [0.569, 9.319, 8.711], [6.514, 10.289, 7.761], [2.818, 0.734, 9.617], [9.803, 9.493, 13.683], [7.225, 7.777, 11.424], [8.775, 7.31, 11.651], [1.634, 0.072, 12.063], [6.81, 8.898, 8.579], [-0.623, 8.163, 20.394], [5.598, 1.404, 5.898], [8.31, 9.094, 9.205], [6.651, 0.181, 6.163], [6.735, 7.722, 7.469], [9.37, 0.597, 7.914], [4.423, 7.641, 11.708], [8.494, 4.187, 7.608], [1.124, 5.967, 8.386], [9.398, 8.479, 6.962], [2.342, 7.92, 7.24], [1.857, 1.486, 6.873], [9.685, 3.676, 10.271], [4.072, 1.139, 10.547], [6.511, 6.815, 13.954], [7.391, 5.507, 13.509], [7.057, 4.287, 8.308], [1.509, 1.9, 14.749], [2.818, 5.676, 6.169], [5.484, 4.293, 8.653], [8.621, 5.964, 12.549], [4.62, 2.615, 6.396], [8.17, 0.663, 5.726], [8.886, 5.684, 7.192], [5.755, 8.474, 11.246], [2.426, 9.2, 12.307], [5.739, 9.978, 11.851], [1.88, 10.378, 6.641], [1.92, 7.035, 10.734], [10.297, 2.498, 11.218], [0.674, 6.289, 9.967], [4.791, 5.529, 7.859], [2.805, 7.626, 11.996], [5.663, 8.622, 9.642], [1.972, 9.331, 7.875], [1.638, 6.504, 6.92], [6.319, 2.071, 11.504], [0.229, 0.102, 12.876], [6.622, 3.65, 11.291], [9.27, 1.555, 6.591], [6.573, 7.714, 5.849], [3.413, 3.63, 14.193], [0.367, 1.914, 6.314], [4.869, 4.063, 5.664], [2.039, 8.715, 17.18], [4.868, 2.918, 7.997], [9.285, 6.987, 6.309], [3.149, 9.836, 8.867], [6.468, 4.453, 12.682], [9.59, 3.572, 8.636], [6.321, 9.27, 5.376], [5.142, 0.985, 11.785], [9.541, 9.507, 8.218], [1.51, 0.389, 10.511], [3.066, 2.214, 6.076], [0.288, 4.835, 10.54], [0.346, 6.641, 5.918], [4.003, 4.206, 20.313], [7.608, 9.445, 20.316], [3.903, 1.566, 15.901], [2.406, 0.576, 22.911], [5.846, 5.544, 20.803], [7.655, 9.668, 22.432], [4.129, 9.328, 20.273], [5.904, 7.263, 24.445], [8.527, 1.451, 15.235], [0.127, 8.942, 14.988], [2.248, 8.368, 19.977], [7.624, 4.603, 16.788], [9.405, 5.824, 22.922], [2.401, 4.45, 24.396], [7.659, 3.159, 24.018], [7.954, -0.119, 18.654], [4.157, 8.411, 24.016], [5.781, 2.872, 20.539], [0.657, 6.94, 22.63], [4.154, 1.694, 22.625], [4.156, 6.942, 22.627], [2.403, 9.7, 24.379], [5.925, 8.259, 20.452], [5.835, 6.658, 19.01], [1.139, 4.284, 13.147], [1.892, 6.044, 16.677], [9.919, 8.109, 17.775], [0.554, 4.363, 15.645], [9.404, 7.262, 24.445], [2.406, 5.823, 22.922], [4.154, 5.858, 15.258], [0.871, 4.44, 20.288], [2.421, 6.769, 13.308], [8.934, 2.82, 19.823], [5.905, 5.826, 22.919], [9.257, 1.317, 18.491], [9.409, 2.009, 24.438], [0.473, 0.133, 18.561], [7.656, 8.414, 24.017], [2.48, 0.254, 20.87], [7.66, 4.418, 22.439], [0.66, 1.694, 22.62], [0.651, 9.666, 22.432], [5.947, 0.29, 20.692], [5.908, 9.706, 24.388], [6.232, 1.57, 17.904], [4.161, 9.667, 22.433], [9.41, 4.452, 24.396], [0.839, 9.811, 20.361], [2.406, 2.006, 24.445], [6.958, 4.804, 18.706], [2.299, 3.168, 20.491], [4.151, 4.416, 22.439], [4.155, 3.159, 24.02], [9.322, 5.543, 20.559], [5.906, 4.453, 24.39], [2.606, 7.092, 18.384], [2.3, 5.358, 14.656], [7.464, 3.969, 20.409], [2.435, 5.642, 20.825], [7.654, 6.943, 22.628], [9.407, 0.575, 22.912], [5.905, 2.012, 24.441], [0.656, 8.41, 24.016], [5.905, 0.577, 22.913], [2.408, 7.26, 24.448], [9.405, 9.704, 24.387], [7.657, 1.694, 22.625], [6.501, 1.396, 15.216], [9.424, 0.232, 20.77], [0.658, 3.158, 24.018], [0.656, 4.414, 22.437], [6.391, 6.489, 16.896], [3.169, 1.984, 14.283], [5.153, 1.565, 19.256], [4.376, 8.049, 18.581], [0.355, 9.352, 16.862], [4.867, 8.43, 15.546], [8.144, 3.86, 10.768], [7.853, 7.429, 19.17], [5.468, 6.965, 15.41], [9.749, 0.545, 16.524], [4.495, 1.286, 13.243], [0.769, 6.161, 18.967], [9.56, 8.36, 12.589], [9.509, 6.95, 19.31], [7.934, 4.834, 14.861], [4.039, 5.565, 18.777], [8.512, 10.278, 14.176], [0.689, 3.68, 18.296], [8.436, 2.704, 16.975], [0.49, 2.637, 13.012], [5.489, 2.086, 16.353], [9.315, 5.568, 17.485], [5.73, 3.724, 16.284], [4.18, 0.216, 18.871], [9.369, 2.596, 13.921], [2.21, 1.539, 12.551], [4.119, 2.774, 18.739], [0.456, 4.959, 17.192]]}, "run_times": ["melt and quench of 2 cells with the learned potential PET-MAD, 64 runs (172 atoms): 3,737 to 7,446 s each on 4 vCPUs (AMD EPYC, Intel Xeon).", "r²SCAN relaxation, 128 runs (172 atoms): 113 to 1,363 s each on 16 vCPUs (AMD EPYC, Intel Xeon).", "HSE06 single point, 4 runs (172 atoms): 660 to 1,230 s each on 16 vCPUs (AMD EPYC, Intel Xeon)."]}